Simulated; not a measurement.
{"formula": "Ba2InO3F", "space_group": "P4/nmm", "property": "orbital make-up of the electronic states", "method": {"name": "r²SCAN, with Löwdin's projections of the states", "program": "our DFT code", "known_error": "In our tests on 61 crystals, our DFT code and VASP agreed within 0.05 eV on a centre and 1 point on a share nine times in ten, but another choice of orbitals often changes a share by 10 to 60% of itself, and typically moves a centre by 0.1 eV, or by 0.3 for an early metal's d and 0.7 for a metal's p."}, "notes": ["Our DFT code projects the states on free atoms' orbitals, made orthogonal by Löwdin's method, and our own script averages over energy, so counts and shares are approximate.", "A shell's centre is the mean energy of the middle 80% of its filled states, over all its element's atoms, and its marks are the means around their 10% and 90% points. Its count includes its share of the bonds, so a formally empty shell has one too.", "What a shell has below the lowest energy that is counted, as in the 2s bands of N, O and F, is left out, so its count can be short.", "Energies are from the valence-band top, and states are counted down to −12 eV, or −17 for Ba 5p and In 5s. A shell may have gaps between its marks, so its centre is a mean and needn't be a level. Weight in a distant band can pull a mark far out, and the centre too.", "The shares of the highest filled and the lowest empty state are means over any states that are degenerate with them. Those within 0.3 eV can differ, since a flatter band nearby can outweigh that state.", "The empty d shell of Ba is projected on for the shares, and not for the counts.", "The d shell of Ba is wide enough to take in part of the neighbours' states, so its weight in the filled states can be too high.", "These states are calculated without spin–orbit coupling, which would split Ba 5p and In 5p.", "The remaining notes are on the crystal's structure and ground state.", "The gap in r²SCAN is typically 20 to 30% too narrow, by our tests."], "caution": "Some of these results are doubtful; see the notes after them.", "structure": {"origin_choice": 2, "cell": {"a": 4.178, "c": 13.922}, "sites": [["Ba", "2c", 0.25, 0.25, 0.1021], ["Ba", "2c", 0.25, 0.25, 0.3801], ["In", "2c", 0.25, 0.25, 0.7664], ["O", "2c", 0.25, 0.25, 0.918], ["O", "4f", 0.75, 0.25, 0.259], ["F", "2c", 0.25, 0.25, 0.5743]], "relaxed_in": "r²SCAN", "starting_structure": "a calculated one from the Materials Project"}, "values": {"filled_shells": {"Ba 5p": {"electrons_per_atom": 5.9, "centre_eV": -11.14, "lower_mark_eV": -11.5, "upper_mark_eV": -10.5}, "In 5s": {"electrons_per_atom": 0.6, "centre_eV": -5.04, "lower_mark_eV": -7.2, "upper_mark_eV": -3.3}, "In 5p": {"electrons_per_atom": 0.7, "centre_eV": -3.04, "lower_mark_eV": -7.0, "upper_mark_eV": -1.4}, "O 2p": {"electrons_per_atom": 5.2, "centre_eV": -1.55, "lower_mark_eV": -3.8, "upper_mark_eV": -0.7}, "F 2p": {"electrons_per_atom": 5.8, "centre_eV": -4.0, "lower_mark_eV": -4.5, "upper_mark_eV": -3.6}}, "shares_within_0.3_eV_of_the_valence_band_top_percent": {"O 2p": 92, "the rest": 7}, "shares_within_0.3_eV_of_the_conduction_band_bottom_percent": {"In 5s": 32, "O 2p": 8, "In 5p": 3, "Ba 5d": 3, "F 2p": 2, "the rest": 52}, "shares_of_the_highest_filled_state_percent": {"O 2p": 93, "the rest": 7}, "shares_of_the_lowest_empty_state_percent": {"In 5s": 29, "O 2p": 6, "In 5p": 3, "F 2p": 2, "Ba 5d": 1, "the rest": 60}}, "ground_state": {"method": "r²SCAN", "program": "our DFT code", "energy_above_hull_meV_per_atom": 0, "magnetic_order": "none"}, "notes_on_the_results": {"notes": ["The highest energy at which Ba 5p holds most of the states is −10.76 eV, and the next band begins 4.40 eV above that.", "The rest of the states lies in shells that aren't named, such as most elements' outer s, or in no orbital, as between the atoms. At the conduction-band bottom it is so large that the named shells are a poor description. Most metals' empty p shells aren't projected on, so their neighbours' counts and shares take in part of that weight."]}, "run_times": {"this_property": ["Our DFT code, r²SCAN single point with density of states, 2 runs (14 atoms, 108 k-points, 676-point k-mesh for the density of states): 8 to 21 s each on 16 vCPUs.", "Of these, the runs added for the analysis of the shells used 5.6 vCPU-minutes.", "Of these, the runs added for the analysis of the band edges used 2.1 vCPU-minutes."]}}